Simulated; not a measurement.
{"material": "NiAl(110) on LaAlO₃(10−14) (rhombohedral perovskite structure)", "family": "metal films on oxides and halides", "design": {"metal": "NiAl(110)", "substrate": "LaAlO3(10-14)"}, "interface": "NiAl(110) on LaAlO₃(10−14) (rhombohedral perovskite structure)", "metal_structure": "caesium chloride", "model": "A clean film on a clean face, at 0 K. It is strained to a common cell with at least six of its atoms to a layer, and never to a smaller one or a multiple of that, even where the two lattices match, so it usually meets the face at many different sites. The work of adhesion is the work to part them, or twice the metal's surface energy if that is less. The contact angle follows from it by the Young–Dupré equation.", "method": "r²SCAN+rVV10 with PAW at 450 eV, in the DFT code. The learned potential PET-MAD searched for the face's reconstruction and the film's placing, and DFT relaxed the lowest that it found, with the ceramic's lower half held and the film's outer layers rigid. There is no dipole correction. Each material's crystal and surface energy, and an insulator's band edges, were calculated once beforehand, and aren't among this design's timed runs.", "check_against_measurements": {"summary": "The work of adhesion was compared with published wetting, mostly read at second hand (Harding 1970, Ogino 1973, Li 1992, Gladkikh 2015, and others). Nearly all is of liquid drops, whose works were divided by 0.78, the median ratio of the liquids' measured tensions to the calculated surface energies. On 46 pairs, changes were 0.73 J/m² off, against 0.84 for predicting none, but changes of substrate alone were no better than predicting none, and Fe, Co and Ni on silica came out about 1 J/m² too low. So the least change is supported only for a change of metal. A single contact angle, fitted to all pairs, does better, at 0.60. Pairs that reacted in the laboratory were left out, though some are allowed here, such as Ti on MgO. The angle was not scored, and the height and the barrier are unchecked. Three pairs that were found later, on Y₂O₃ and BaTiO₃, were missed by 0.4 to 0.6 J/m², and leave those figures nearly as they are. Only 16 of the listed crystals were compared, so the rest are unchecked, as are films of Sb, Bi and compounds.", "properties": {"work of adhesion": {"bar": "missed, with an error in a change of 0.73 J/m² where at most 0.45 was allowed, and 73% of signs right where 80% were needed", "least_change_taken_as_resolved": "0.8 J/m²"}}, "failed": {"a work of adhesion's change between two substrates": "an error in a change of 0.68 J/m², against a bar of 0.45 and 0.60 for predicting no change"}}, "warnings": ["The film is perfectly ordered, and none of its elements is let gather at a face. Its contact angle is only formal."], "work_of_adhesion_J_per_m2": 1.11, "work_to_part_J_per_m2": 1.11, "work_to_part_before_sides_relax_J_per_m2": 1.47, "work_to_part_by_PET_MAD_J_per_m2": 0.74, "given_back_as_sides_relax_J_per_m2": {"film": 0.22, "ceramic": 0.14}, "contact_angle_degrees": 116, "metal_surface_energy_J_per_m2": 2.0, "ceramic_surface_energy_mean_of_both_faces_J_per_m2": 1.85, "first_layer_above_highest_ceramic_atom_angstrom": 2.1, "first_layer_to_nearest_ceramic_atom": {"Al–O": {"least_angstrom": 1.81, "mean_angstrom": 2.75, "film_atoms": 11, "film_atoms_near_the_least": 4, "near_means_within_angstrom": 0.35}, "Al–La": {"least_angstrom": 3.23, "mean_angstrom": 3.58, "film_atoms": 11, "film_atoms_near_the_least": 6, "near_means_within_angstrom": 0.35}, "Al–Al": {"least_angstrom": 3.14, "mean_angstrom": 3.68, "film_atoms": 11, "film_atoms_near_the_least": 3, "near_means_within_angstrom": 0.35}, "Ni–O": {"least_angstrom": 1.98, "mean_angstrom": 2.95, "film_atoms": 11, "film_atoms_near_the_least": 2, "near_means_within_angstrom": 0.35}, "Ni–La": {"least_angstrom": 3.31, "mean_angstrom": 3.7, "film_atoms": 11, "film_atoms_near_the_least": 7, "near_means_within_angstrom": 0.35}, "Ni–Al": {"least_angstrom": 3.47, "mean_angstrom": 3.86, "film_atoms": 11, "film_atoms_near_the_least": 4, "near_means_within_angstrom": 0.35}}, "in_the_top_angstrom_of_a_cell_of_the_bare_face": "4 O and 2 La", "area_angstrom2": 121.5, "film_principal_strains": [-0.0216, -0.0224], "angle_as_laid_between_film_shortest_in_plane_bond_and_face_shortest_repeat_degrees": 25.2, "k_mesh": [3, 2, 1], "electron_barrier_with_HSE06_edges_eV": 1.46, "ceramic_HSE06_gap_on_its_mesh_eV": 5.29, "barrier_range_over_the_middle_atoms_eV": 0.31, "barrier_definition": "The bulk's HSE06 conduction edge, lined up on the electrostatic potential at the slab's middle atoms, less the slab's r²SCAN+rVV10 Fermi level. The range is the span of those atoms' line-ups. That span is between single sites of a thin, relaxed slab, and isn't the mean's error. In 173 test designs the innermost atoms alone moved the mean by at most about 0.25 eV.", "bulk_HSE06_and_r2SCAN_edges_seconds_on_16_CPUs": 36, "crystals": ["LaAlO₃ is indexed in R-3c, with a = 5.353 Å, c = 13.077 Å, as DFT relaxed it. It started from the Crystallography Open Database's entry 1521190, which PET-MAD relaxed first.", "NiAl is indexed in Pm-3m, with a = 2.857 Å, as DFT relaxed it. It started from the Crystallography Open Database's entry 9008802, which PET-MAD relaxed first."], "structure_relaxed_by_PET_MAD": {"cell_angstrom": [[-9.266, 0.0, 0.0], [0.011, -13.109, 0.0], [0.0, 0.0, 29.439]], "elements": ["O", "O", "O", "O", "O", "O", "La", "La", "La", "Al", "Al", "Al", "Al", "Al", "Al", "La", "La", "La", "O", "O", "O", "O", "O", "O", "O", "O", "O", "O", "O", "O", "O", "O", "O", "O", "O", "O", "La", "La", "La", "La", "La", "La", "Al", "Al", "Al", "Al", "Al", "Al", "O", "O", "O", "O", "O", "O", "O", "O", "O", "O", "O", "O", "O", "O", "O", "O", "O", "O", "La", "La", "La", "La", "La", "La", "Al", "Al", "Al", "Al", "Al", "Al", "O", "O", "O", "O", "O", "O", "O", "O", "O", "O", "O", "O", "O", "O", "O", "O", "O", "O", "La", "La", "La", "Al", "Al", "Al", "La", "La", "La", "Al", "Al", "Al", "O", "O", "O", "O", "O", "O", "O", "O", "O", "O", "O", "O", "Al", "Al", "Al", "Al", "Al", "Al", "Al", "Al", "Al", "Al", "Al", "Ni", "Ni", "Ni", "Ni", "Ni", "Ni", "Ni", "Ni", "Ni", "Ni", "Ni", "Al", "Al", "Al", "Al", "Al", "Al", "Al", "Al", "Al", "Al", "Al", "Ni", "Ni", "Ni", "Ni", "Ni", "Ni", "Ni", "Ni", "Ni", "Ni", "Ni", "Al", "Al", "Al", "Al", "Al", "Al", "Al", "Al", "Al", "Al", "Al", "Ni", "Ni", "Ni", "Ni", "Ni", "Ni", "Ni", "Ni", "Ni", "Ni", "Ni", "Al", "Al", "Al", "Al", "Al", "Al", "Al", "Al", "Al", "Al", "Al", "Ni", "Ni", "Ni", "Ni", "Ni", "Ni", "Ni", "Ni", "Ni", "Ni", "Ni"], "positions_angstrom": [[-8.274, -7.912, 5.5], [-5.181, -12.282, 5.5], [-2.1, -3.542, 5.5], [-0.94, -11.727, 5.5], [-7.125, -2.988, 5.5], [-4.033, -7.357, 5.5], [0.005, -9.826, 6.442], [-6.18, -1.087, 6.442], [-3.088, -5.456, 6.442], [-0.106, -12.923, 6.59], [-6.291, -4.184, 6.59], [-3.198, -8.553, 6.59], [-6.032, -11.097, 6.59], [-2.95, -2.358, 6.59], [-9.124, -6.727, 6.59], [-6.166, -7.653, 6.442], [-3.074, -12.022, 6.442], [-9.259, -3.283, 6.442], [-1.509, -7.679, 6.476], [-7.683, -12.048, 6.476], [-4.602, -3.309, 6.476], [-4.646, -9.794, 6.476], [-1.564, -1.055, 6.476], [-7.738, -5.425, 6.476], [-7.026, -9.774, 7.612], [-3.945, -1.035, 7.612], [-0.852, -5.405, 7.612], [-5.375, -5.561, 7.612], [-2.282, -9.931, 7.612], [-8.467, -1.192, 7.612], [-8.512, -7.495, 8.087], [-5.419, -11.865, 8.087], [-2.338, -3.126, 8.087], [-0.627, -12.09, 8.087], [-6.812, -3.35, 8.087], [-3.719, -7.72, 8.087], [-4.611, -9.821, 9.212], [-1.53, -1.082, 9.212], [-7.704, -5.452, 9.212], [-7.697, -12.007, 9.212], [-4.616, -3.268, 9.212], [-1.523, -7.638, 9.212], [-7.697, -8.734, 9.183], [-4.604, -13.104, 9.183], [-1.523, -4.365, 9.183], [-1.524, -10.909, 9.183], [-7.71, -2.17, 9.183], [-4.617, -6.54, 9.183], [-6.096, -7.725, 9.175], [-3.004, -12.094, 9.175], [-9.189, -3.355, 9.175], [-0.04, -9.735, 9.175], [-6.226, -0.996, 9.175], [-3.133, -5.365, 9.175], [-5.511, -5.448, 10.459], [-2.418, -9.818, 10.459], [-8.604, -1.079, 10.459], [-6.965, -9.94, 10.459], [-3.884, -1.201, 10.459], [-0.791, -5.57, 10.459], [-8.339, -7.633, 10.608], [-5.246, -12.002, 10.608], [-2.165, -3.263, 10.608], [-0.699, -11.88, 10.608], [-6.884, -3.141, 10.608], [-3.792, -7.511, 10.608], [-9.259, -9.818, 11.81], [-6.153, -1.074, 11.841], [-3.036, -5.435, 11.809], [-6.144, -7.628, 11.786], [-3.067, -12.019, 11.842], [-9.228, -3.242, 11.843], [-9.232, -13.096, 11.893], [-6.151, -4.36, 11.862], [-3.059, -8.735, 11.875], [-6.146, -10.901, 11.864], [-3.065, -2.164, 11.891], [-9.237, -6.527, 11.876], [-1.452, -7.719, 11.907], [-7.614, -12.1, 11.901], [-4.55, -3.341, 11.899], [-4.674, -9.725, 11.893], [-1.582, -0.989, 11.912], [-7.745, -5.354, 11.894], [-7.065, -9.771, 12.992], [-3.972, -1.022, 13.05], [-0.826, -5.337, 13.01], [-5.329, -5.559, 12.99], [-2.302, -9.992, 13.012], [-8.434, -1.199, 13.051], [-0.617, -12.072, 13.462], [-6.821, -3.337, 13.491], [-3.682, -7.734, 13.44], [-8.514, -7.456, 13.441], [-5.382, -11.857, 13.492], [-2.316, -3.123, 13.462], [-4.584, -9.759, 14.622], [-1.514, -1.062, 14.668], [-7.707, -5.442, 14.626], [-7.631, -8.777, 14.374], [-4.526, -0.14, 14.536], [-1.437, -4.46, 14.461], [-7.641, -11.9, 14.574], [-4.607, -3.371, 14.565], [-1.494, -7.63, 14.643], [-1.587, -10.798, 14.457], [-7.773, -2.007, 14.534], [-4.66, -6.482, 14.372], [-6.099, -7.684, 14.36], [-2.995, -12.115, 14.593], [-9.208, -3.24, 14.597], [-9.277, -9.733, 14.455], [-6.181, -1.018, 14.606], [-3.074, -5.422, 14.457], [-5.471, -5.437, 15.585], [-2.427, -9.652, 15.597], [-8.61, -0.717, 15.649], [-6.858, -9.847, 15.589], [-3.719, -1.453, 15.645], [-0.622, -5.626, 15.598], [-8.698, -13.132, 17.392], [-10.413, -3.434, 17.812], [-7.835, -4.661, 17.901], [-9.466, -8.303, 17.822], [-11.197, -11.853, 17.807], [-12.892, -15.253, 17.39], [-12.14, -6.984, 17.818], [-13.772, -10.627, 17.896], [-6.163, -14.198, 17.786], [-14.629, -5.81, 17.35], [-6.977, -9.479, 17.353], [-6.624, -11.867, 17.951], [-8.24, -15.441, 17.985], [-5.72, -3.421, 17.932], [-7.401, -7.07, 17.888], [-9.055, -10.739, 17.9], [-10.793, -14.197, 18.0], [-9.97, -5.888, 17.602], [-11.634, -9.4, 17.597], [-13.357, -12.951, 17.989], [-12.555, -4.545, 17.896], [-14.204, -8.217, 17.889], [-7.862, -11.224, 19.885], [-9.531, -14.806, 19.906], [-6.993, -15.993, 19.913], [-8.719, -6.458, 19.824], [-10.394, -10.029, 19.802], [-12.067, -13.597, 19.904], [-11.218, -5.263, 19.801], [-12.891, -8.835, 19.824], [-14.605, -12.408, 19.918], [-13.751, -4.068, 19.879], [-6.172, -7.647, 19.861], [-7.451, -13.61, 19.872], [-9.136, -4.086, 19.91], [-6.572, -5.278, 19.884], [-8.271, -8.85, 19.884], [-9.949, -12.423, 19.911], [-11.65, -15.978, 19.912], [-10.805, -7.647, 19.828], [-12.475, -11.208, 19.912], [-14.147, -14.791, 19.873], [-13.337, -6.444, 19.884], [-5.77, -10.016, 19.882], [-8.694, -13.01, 21.919], [-10.387, -3.477, 21.919], [-7.859, -4.669, 21.919], [-9.541, -8.244, 21.919], [-11.222, -11.819, 21.919], [-12.904, -15.394, 21.919], [-12.069, -7.052, 21.919], [-13.751, -10.627, 21.919], [-6.166, -14.202, 21.919], [-14.597, -5.86, 21.919], [-7.012, -9.435, 21.919], [-6.589, -11.819, 21.919], [-8.271, -15.394, 21.919], [-5.754, -3.477, 21.919], [-7.436, -7.052, 21.919], [-9.117, -10.627, 21.919], [-10.799, -14.202, 21.919], [-9.964, -5.86, 21.919], [-11.646, -9.435, 21.919], [-13.327, -13.01, 21.919], [-12.492, -4.669, 21.919], [-14.174, -8.244, 21.919], [-7.853, -11.223, 23.939], [-9.535, -14.798, 23.939], [-7.007, -15.99, 23.939], [-8.7, -6.456, 23.939], [-10.381, -10.031, 23.939], [-12.063, -13.606, 23.939], [-11.228, -5.264, 23.939], [-12.91, -8.84, 23.939], [-14.591, -12.415, 23.939], [-13.756, -4.073, 23.939], [-6.172, -7.648, 23.939], [-7.43, -13.606, 23.939], [-9.123, -4.073, 23.939], [-6.595, -5.264, 23.939], [-8.276, -8.84, 23.939], [-9.958, -12.415, 23.939], [-11.64, -15.99, 23.939], [-10.805, -7.648, 23.939], [-12.486, -11.223, 23.939], [-14.168, -14.798, 23.939], [-13.333, -6.456, 23.939], [-5.748, -10.031, 23.939]]}, "structure_relaxed_by_DFT": {"cell_angstrom": [[-9.266, 0.0, 0.0], [0.011, -13.109, 0.0], [0.0, 0.0, 29.439]], "elements": ["O", "O", "O", "O", "O", "O", "La", "La", "La", "Al", "Al", "Al", "Al", "Al", "Al", "La", "La", "La", "O", "O", "O", "O", "O", "O", "O", "O", "O", "O", "O", "O", "O", "O", "O", "O", "O", "O", "La", "La", "La", "La", "La", "La", "Al", "Al", "Al", "Al", "Al", "Al", "O", "O", "O", "O", "O", "O", "O", "O", "O", "O", "O", "O", "O", "O", "O", "O", "O", "O", "La", "La", "La", "La", "La", "La", "Al", "Al", "Al", "Al", "Al", "Al", "O", "O", "O", "O", "O", "O", "O", "O", "O", "O", "O", "O", "O", "O", "O", "O", "O", "O", "La", "La", "La", "Al", "Al", "Al", "La", "La", "La", "Al", "Al", "Al", "O", "O", "O", "O", "O", "O", "O", "O", "O", "O", "O", "O", "Al", "Al", "Al", "Al", "Al", "Al", "Al", "Al", "Al", "Al", "Al", "Ni", "Ni", "Ni", "Ni", "Ni", "Ni", "Ni", "Ni", "Ni", "Ni", "Ni", "Al", "Al", "Al", "Al", "Al", "Al", "Al", "Al", "Al", "Al", "Al", "Ni", "Ni", "Ni", "Ni", "Ni", "Ni", "Ni", "Ni", "Ni", "Ni", "Ni", "Al", "Al", "Al", "Al", "Al", "Al", "Al", "Al", "Al", "Al", "Al", "Ni", "Ni", "Ni", "Ni", "Ni", "Ni", "Ni", "Ni", "Ni", "Ni", "Ni", "Al", "Al", "Al", "Al", "Al", "Al", "Al", "Al", "Al", "Al", "Al", "Ni", "Ni", "Ni", "Ni", "Ni", "Ni", "Ni", "Ni", "Ni", "Ni", "Ni"], "positions_angstrom": [[-8.274, -7.912, 5.5], [-5.181, -12.282, 5.5], [-2.1, -3.542, 5.5], [-0.94, -11.727, 5.5], [-7.125, -2.988, 5.5], [-4.033, -7.357, 5.5], [0.005, -9.826, 6.442], [-6.18, -1.087, 6.442], [-3.088, -5.456, 6.442], [-0.106, -12.923, 6.59], [-6.291, -4.184, 6.59], [-3.198, -8.553, 6.59], [-6.032, -11.097, 6.59], [-2.95, -2.358, 6.59], [-9.124, -6.727, 6.59], [-6.166, -7.653, 6.442], [-3.074, -12.022, 6.442], [-9.259, -3.283, 6.442], [-1.509, -7.679, 6.476], [-7.683, -12.048, 6.476], [-4.602, -3.309, 6.476], [-4.646, -9.794, 6.476], [-1.564, -1.055, 6.476], [-7.738, -5.425, 6.476], [-7.026, -9.774, 7.612], [-3.945, -1.035, 7.612], [-0.852, -5.405, 7.612], [-5.375, -5.561, 7.612], [-2.282, -9.931, 7.612], [-8.467, -1.192, 7.612], [-8.512, -7.495, 8.087], [-5.419, -11.865, 8.087], [-2.338, -3.126, 8.087], [-0.627, -12.09, 8.087], [-6.812, -3.35, 8.087], [-3.719, -7.72, 8.087], [-4.611, -9.821, 9.212], [-1.53, -1.082, 9.212], [-7.704, -5.452, 9.212], [-7.697, -12.007, 9.212], [-4.616, -3.268, 9.212], [-1.523, -7.638, 9.212], [-7.697, -8.734, 9.183], [-4.604, -13.104, 9.183], [-1.523, -4.365, 9.183], [-1.524, -10.909, 9.183], [-7.71, -2.17, 9.183], [-4.617, -6.54, 9.183], [-6.096, -7.725, 9.175], [-3.004, -12.094, 9.175], [-9.189, -3.355, 9.175], [-0.04, -9.735, 9.175], [-6.226, -0.996, 9.175], [-3.133, -5.365, 9.175], [-5.511, -5.448, 10.459], [-2.418, -9.818, 10.459], [-8.604, -1.079, 10.459], [-6.965, -9.94, 10.459], [-3.884, -1.201, 10.459], [-0.791, -5.57, 10.459], [-8.339, -7.633, 10.608], [-5.246, -12.002, 10.608], [-2.165, -3.263, 10.608], [-0.699, -11.88, 10.608], [-6.884, -3.141, 10.608], [-3.792, -7.511, 10.608], [-9.253, -9.82, 11.83], [-6.155, -1.077, 11.865], [-3.046, -5.439, 11.829], [-6.146, -7.631, 11.815], [-3.063, -12.021, 11.864], [-9.234, -3.244, 11.866], [-9.23, -13.094, 11.898], [-6.155, -4.356, 11.869], [-3.059, -8.735, 11.878], [-6.142, -10.904, 11.871], [-3.066, -2.166, 11.896], [-9.238, -6.527, 11.876], [-1.45, -7.72, 11.886], [-7.612, -12.1, 11.882], [-4.551, -3.342, 11.882], [-4.673, -9.722, 11.874], [-1.583, -0.986, 11.892], [-7.752, -5.35, 11.872], [-7.058, -9.764, 12.99], [-3.965, -1.01, 13.036], [-0.838, -5.333, 12.999], [-5.333, -5.563, 12.989], [-2.284, -9.992, 13.002], [-8.435, -1.205, 13.038], [-0.609, -12.071, 13.451], [-6.828, -3.34, 13.475], [-3.688, -7.732, 13.427], [-8.509, -7.458, 13.428], [-5.378, -11.852, 13.482], [-2.326, -3.121, 13.453], [-4.576, -9.779, 14.628], [-1.517, -1.066, 14.676], [-7.722, -5.439, 14.619], [-7.622, -8.781, 14.379], [-4.525, -0.143, 14.521], [-1.451, -4.46, 14.456], [-7.644, -11.903, 14.595], [-4.618, -3.37, 14.587], [-1.498, -7.632, 14.624], [-1.576, -10.797, 14.457], [-7.779, -2.006, 14.521], [-4.672, -6.48, 14.378], [-6.101, -7.683, 14.356], [-2.992, -12.105, 14.56], [-9.225, -3.24, 14.561], [-9.267, -9.734, 14.439], [-6.182, -1.02, 14.545], [-3.085, -5.422, 14.439], [-5.487, -5.438, 15.594], [-2.422, -9.631, 15.563], [-8.595, -0.724, 15.637], [-6.842, -9.843, 15.6], [-3.736, -1.442, 15.635], [-0.627, -5.642, 15.562], [-8.709, -13.144, 17.397], [-10.416, -3.43, 17.761], [-7.835, -4.676, 17.869], [-9.455, -8.308, 17.774], [-11.183, -11.852, 17.761], [-12.874, -15.239, 17.396], [-12.144, -6.972, 17.768], [-13.762, -10.606, 17.864], [-6.16, -14.194, 17.73], [-14.619, -5.808, 17.365], [-6.982, -9.47, 17.37], [-6.598, -11.868, 17.905], [-8.212, -15.468, 17.953], [-5.732, -3.408, 17.905], [-7.406, -7.074, 17.862], [-9.048, -10.746, 17.868], [-10.79, -14.195, 17.986], [-9.968, -5.893, 17.525], [-11.628, -9.389, 17.527], [-13.376, -12.92, 17.953], [-12.553, -4.534, 17.869], [-14.192, -8.206, 17.864], [-7.857, -11.229, 19.824], [-9.521, -14.807, 19.85], [-6.984, -15.994, 19.879], [-8.72, -6.454, 19.77], [-10.397, -10.025, 19.743], [-12.068, -13.587, 19.848], [-11.204, -5.259, 19.741], [-12.881, -8.83, 19.769], [-14.606, -12.399, 19.88], [-13.745, -4.055, 19.824], [-6.168, -7.642, 19.801], [-7.449, -13.615, 19.797], [-9.123, -4.072, 19.868], [-6.554, -5.278, 19.823], [-8.266, -8.854, 19.837], [-9.944, -12.424, 19.872], [-11.645, -15.968, 19.871], [-10.802, -7.642, 19.781], [-12.478, -11.212, 19.869], [-14.141, -14.777, 19.798], [-13.334, -6.43, 19.836], [-5.78, -10.006, 19.821], [-8.691, -13.007, 21.867], [-10.384, -3.473, 21.867], [-7.856, -4.665, 21.867], [-9.538, -8.24, 21.867], [-11.219, -11.815, 21.867], [-12.901, -15.39, 21.867], [-12.066, -7.048, 21.867], [-13.748, -10.623, 21.867], [-6.163, -14.198, 21.867], [-14.594, -5.857, 21.867], [-7.009, -9.432, 21.867], [-6.586, -11.815, 21.867], [-8.268, -15.39, 21.867], [-5.751, -3.473, 21.867], [-7.433, -7.048, 21.867], [-9.114, -10.623, 21.867], [-10.796, -14.198, 21.867], [-9.961, -5.856, 21.867], [-11.643, -9.432, 21.867], [-13.324, -13.007, 21.867], [-12.489, -4.665, 21.867], [-14.171, -8.24, 21.867], [-7.85, -11.219, 23.887], [-9.532, -14.794, 23.887], [-7.004, -15.986, 23.887], [-8.697, -6.452, 23.887], [-10.378, -10.028, 23.887], [-12.06, -13.602, 23.887], [-11.225, -5.261, 23.887], [-12.907, -8.836, 23.887], [-14.588, -12.411, 23.887], [-13.753, -4.069, 23.887], [-6.168, -7.644, 23.887], [-7.427, -13.603, 23.887], [-9.12, -4.069, 23.887], [-6.592, -5.261, 23.887], [-8.274, -8.836, 23.887], [-9.955, -12.411, 23.887], [-11.637, -15.986, 23.887], [-10.802, -7.644, 23.887], [-12.484, -11.219, 23.887], [-14.165, -14.794, 23.887], [-13.33, -6.452, 23.887], [-5.745, -10.028, 23.887]]}, "run_times": ["search of a film's placings with PET-MAD (208 atoms): 209 s on 16 vCPUs (AMD EPYC).", "r²SCAN+rVV10 relaxation of a slab, 5 runs (88 to 208 atoms): 69 to 1,163 s each on 16 vCPUs (AMD EPYC, Intel Xeon).", "r²SCAN+rVV10 levels of a slab (208 atoms): 298 s on 16 vCPUs (Intel Xeon)."]}